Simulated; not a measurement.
{"formula": "Sr2Au9Al3", "space_group": "C2/c", "property": "electric field gradients and quadrupole couplings", "method": {"name": "r²SCAN", "program": "dft", "known_error": "These runs use's own PAW data, which differ from the ground state's."}, "notes": ["The gradients are for atoms at rest. Vzz is the tensor's principal value of largest size. A coupling is the size of eQVzz/h, for the isotope's tabulated quadrupole moment Q (Stone, IAEA, INDC(NDS)-0833, 2021). A site's number counts its element's sites in the structure's order.", "Spin–orbit coupling is left out, which can move the gradients at and beside Au. In our tests it moved some heavy elements' by next to nothing, and Bi's in Bi₂Se₃ by over half."], "caution": "Some of these results are doubtful; see the notes after them.", "structure": {"cell": {"a": 13.717, "b": 7.895, "c": 11.116, "beta": 113.92}, "sites": [["Sr", "8f", 0.1676, 0.0824, 0.2493], ["Au", "4e", 0, 0.3608, 0.25], ["Au", "8f", 0.0644, 0.0911, 0.941], ["Au", "8f", 0.1028, 0.4185, 0.0689], ["Au", "8f", 0.1071, 0.3078, 0.7464], ["Au", "8f", 0.2265, 0.4217, 0.4438], ["Al", "4c", 0.25, 0.25, 0], ["Al", "8f", 0.0861, 0.2393, 0.4983]], "relaxed_in": "r²SCAN", "starting_structure": "a calculated one from the Alexandria database"}, "values": {"sites": {"Sr": {"Vzz_1e21_V_per_m2": -1.7, "asymmetry": 0.19, "isotope": "87Sr", "quadrupole_coupling_size_MHz": 12.5, "highest_NQR_line_MHz": 2.09}, "Au1": {"Vzz_1e21_V_per_m2": 15.8, "asymmetry": 0.38, "Vzz_axis": "along b", "isotope": "197Au", "quadrupole_coupling_size_MHz": 209, "highest_NQR_line_MHz": 107}, "Au2": {"Vzz_1e21_V_per_m2": 16.6, "asymmetry": 0.03, "Vzz_axis": "at 70° to its shortest bond (to Al)", "isotope": "197Au", "quadrupole_coupling_size_MHz": 220, "highest_NQR_line_MHz": 110}, "Au3": {"Vzz_1e21_V_per_m2": 16.7, "asymmetry": 0.24, "Vzz_axis": "at 66° to its shortest bond (to Al)", "isotope": "197Au", "quadrupole_coupling_size_MHz": 221, "highest_NQR_line_MHz": 111}, "Au4": {"Vzz_1e21_V_per_m2": 14.9, "asymmetry": 0.15, "Vzz_axis": "at 65° to its shortest bond (to Al)", "isotope": "197Au", "quadrupole_coupling_size_MHz": 198, "highest_NQR_line_MHz": 99.2}, "Au5": {"Vzz_1e21_V_per_m2": 17.1, "asymmetry": 0.04, "Vzz_axis": "at 73° to its shortest bond (to Al)", "isotope": "197Au", "quadrupole_coupling_size_MHz": 226, "highest_NQR_line_MHz": 113}, "Al1": {"Vzz_1e21_V_per_m2": 0.94, "asymmetry": 0.48, "isotope": "27Al", "quadrupole_coupling_size_MHz": 3.34, "highest_NQR_line_MHz": 0.961}, "Al2": {"Vzz_1e21_V_per_m2": 0.77, "asymmetry": 0.5, "isotope": "27Al", "quadrupole_coupling_size_MHz": 2.74, "highest_NQR_line_MHz": 0.786}}}, "ground_state": {"method": "r²SCAN", "program": "dft", "energy_above_hull_meV_per_atom": 2, "magnetic_order": "none"}, "notes_on_the_results": {"notes": ["By Löwdin's projections in the DFT code, Au2's d orbitals hold 9.65 electrons, and dxy + dx²−y² − (dxz + dyz)/2 − dz² is −0.05, with z along the axis of Vzz; Au3's d orbitals hold 9.69 electrons, and dxy + dx²−y² − (dxz + dyz)/2 − dz² is −0.05, with z along the axis of Vzz; Au5's d orbitals hold 9.65 electrons, and dxy + dx²−y² − (dxz + dyz)/2 − dz² is −0.06, with z along the axis of Vzz. These counts move charge from anions to cations, so they compare only between sites with like neighbours, and to about 0.03 electron. A positive imbalance makes Vzz more positive, but uneven p orbitals, which aren't counted, often outweigh it.", "The gradient at Au1, Au2, Au3, Au4 and Au5 is less sure than the known error says. Those of linear gold(I) were 11 to 38% too small, and those of square-planar gold(III) up to 1.9 mm/s off, most of all where the measured one is near zero.", "At Sr, Al1 and Al2, a coarser mesh of k-points may change the gradient by up to a quarter, or by 0.04 × 10²¹ V/m² where it is small."]}, "run_times": {"this_property": ["r²SCAN single point with electric field gradients (28 atoms, 200 k-points): 69 s on 16 vCPUs (Intel Xeon).", "r²SCAN single point with electric field gradients on a coarser k-mesh as a check (28 atoms, 108 k-points): 2.0 min on 4 vCPUs (Intel Xeon).", "r²SCAN single point (28 atoms, 192 k-points): 1.8 min on 16 vCPUs (Intel Xeon).", "Together these used 55 vCPU-minutes."]}}